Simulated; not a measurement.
{"formula": "Ag6InSb", "space_group": "P-6m2", "property": "Bader charges", "method": {"name": "r²SCAN, with Bader's analysis of the density", "program": "our DFT code", "known_error": "In our tests on over 100 crystals, our DFT code's and VASP's mean charges of an element differed by 0.01 e in the median, and by about 0.3 e at most, in perchlorates, where our DFT code's match a calculation with all the electrons."}, "notes": ["A Bader charge is not an oxidation state: in a salt it's usually smaller, and in an alloy it also counts how the atoms share the space.", "Our own script averages the atoms' charges, and gives any maximum of the density on a bond between two like atoms of a non-metal or metalloid to those atoms.", "Electrons between the atoms, as in an electride, count as an atom's unless the density has a maximum there.", "The values leave out spin–orbit coupling."], "values": {"mean_charges_e": {"Ag": -0.06, "In": 0.36, "Sb": 0.0}, "mean_basin_volumes_Å3": {"Ag": 18.2, "In": 19.4, "Sb": 22.9}}, "structure": {"cell": {"a": 6.055, "c": 4.774}, "sites": [["Ag", "3j", 0.506, 0.494, 0], ["Ag", "3k", 0.8322, 0.1678, 0.5], ["In", "1a", 0, 0, 0], ["Sb", "1d", "1/3", "2/3", 0.5]], "relaxed_in": "r²SCAN", "starting_structure": "a calculated one from the Alexandria database"}, "ground_state": {"method": "r²SCAN", "program": "our DFT code", "energy_above_hull_meV_per_atom": 67, "magnetic_order": "none"}, "run_times": {"this_property": ["Our DFT code, r²SCAN single point with Bader charges (8 atoms, 640 k-points): 28 s on 4 vCPUs (AMD EPYC)."]}}